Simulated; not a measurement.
{"formula": "SrFePtO6", "space_group": "P312", "property": "magnetic ordering temperature, exchange couplings and magnons", "method": {"name": "r²SCAN linear response, with a classical Monte Carlo", "program": "The DFT code and UppASD 6.0.2"}, "notes": ["These values belong to the calculated collinear order, which may well not be the real one, and another order would have others.", "The spins are turned slightly, with all the electrons free to relax, and the energy is mapped on E = −Σ J e·e over pairs of unit vectors, so a positive J favours parallel spins.", "The magnons are from linear spin-wave theory without anisotropy.", "The Curie–Weiss temperature is much rougher than an ordering temperature, and can have the wrong sign where couplings compete.", "A coupling's neighbours are the number of such pairs that an atom of its first site has, on average.", "The values leave out spin–orbit coupling.", "The remaining notes are on the crystal's structure and ground state.", "With spin–orbit coupling a gap in r²SCAN is usually too narrow, so it needn't be nearer the real one than the gap without.", "r²SCAN can choose the wrong magnetic order, or give one to a crystal that really has none."], "caution": "Some of these results are doubtful; see the notes after them.", "values": {"neel_temperature_K": 40, "mean_field_temperature_K": 140, "curie_weiss_temperature_K": -56, "model_keeps_the_order": true, "magnon_bandwidth_meV": 143, "fastest_magnon_speed_km_per_s": 10, "slowest_magnon_speed_km_per_s": 4.3, "mean_spins_with_what_they_induce_μB": {"Fe": 2.9, "Pt": 0.83}, "chief_couplings": [{"pair": "Fe–Pt", "distance_Å": 2.92, "neighbours": 2, "spins": "parallel", "J_meV": 19.2}, {"pair": "Fe–Pt", "distance_Å": 2.92, "neighbours": 1, "spins": "opposed", "J_meV": 8.5}, {"pair": "Fe–Pt", "distance_Å": 5.84, "neighbours": 2, "spins": "opposed", "J_meV": -7.1}, {"pair": "Fe–Pt", "distance_Å": 5.84, "neighbours": 1, "spins": "opposed", "J_meV": -1.1}, {"pair": "Fe–Pt", "distance_Å": 7.73, "neighbours": 2, "spins": "parallel", "J_meV": 1.0}, {"pair": "Fe–Pt", "distance_Å": 7.73, "neighbours": 2, "spins": "opposed", "J_meV": -0.8}, {"pair": "Fe–Pt", "distance_Å": 7.73, "neighbours": 2, "spins": "parallel", "J_meV": 0.2}, {"pair": "Fe–Fe", "distance_Å": 5.06, "neighbours": 2, "spins": "parallel", "J_meV": -10.0}, {"pair": "Fe–Fe", "distance_Å": 5.06, "neighbours": 4, "spins": "opposed", "J_meV": -4.7}, {"pair": "Fe–Fe", "distance_Å": 5.38, "neighbours": 2, "spins": "opposed", "J_meV": -1.4}, {"pair": "Fe–Fe", "distance_Å": 8.76, "neighbours": 4, "spins": "opposed", "J_meV": 2.5}, {"pair": "Fe–Fe", "distance_Å": 8.76, "neighbours": 2, "spins": "parallel", "J_meV": 0.5}, {"pair": "Fe–Fe", "distance_Å": 10.12, "neighbours": 2, "spins": "parallel", "J_meV": -1.5}, {"pair": "Fe–Fe", "distance_Å": 10.12, "neighbours": 4, "spins": "parallel", "J_meV": 0.0}, {"pair": "Pt–Pt", "distance_Å": 5.06, "neighbours": 2, "spins": "parallel", "J_meV": 2.6}, {"pair": "Pt–Pt", "distance_Å": 5.06, "neighbours": 4, "spins": "opposed", "J_meV": -0.5}]}, "structure": {"cell": {"a": 5.059, "c": 5.377}, "sites": [["Sr", "1a", 0, 0, 0], ["Fe", "1d", "1/3", "2/3", 0.5], ["Pt", "1f", "2/3", "1/3", 0.5], ["O", "6l", 0.0181, 0.3837, 0.6938]], "relaxed_in": "r²SCAN", "starting_structure": "a calculated one from the Alexandria database"}, "ground_state": {"method": "r²SCAN", "program": "dft", "energy_above_hull_meV_per_atom": 51, "magnetic_order": "antiferromagnetic", "kind_of_order_is_decided_in_this_method": false}, "notes_on_the_results": {"notes": ["In this calculation it is an insulator, with a gap of 0.21 eV. That is judged on a k-mesh, between whose points so narrow a gap may close. The moment on O (0.25 μB) counts as induced, and not as a spin. Induced moments are by Hirshfeld's partitioning.", "All of one atom's couplings add up to: Fe +41.4, Pt +52.3 meV. In such a sum each counts as positive where it favours this order. The model fades them out between 7 and 14 Å, and each sum is of the faded ones, though the chief couplings are given whole. Pairs that the crystal's symmetry relates have different couplings in this order, which no Heisenberg model on a rigid lattice would give. One cause may be that the order strains the cell, so that the pairs' lengths differ from those listed by up to 0.07 Å. The couplings are therefore averaged for all but the magnons, and then add up to: Fe +42.2, Pt +28.9 meV. In the model, parallel spins lie 9.3 meV per spin above this order, with the structure held.", "In the model this order is stable against every small turn, so no spiral, canting or other order lies lower.", "Couplings that oppose this order cancel 46% of those that favour it. The Monte Carlo's figure is sensitive to errors in that share.", "The response is on a k-mesh of 135 points, with a smearing of 0.05 eV. The DFT code warned that this smearing is too wide for a gap on that mesh, so the couplings may be far from those at 0 K.", "With the same couplings, quantum spins that all had one S would have mean-field and Curie–Weiss temperatures (S + 1)/S times as large as these classical ones. But the model's moments differ in size, and if the real spins do too, no such factor holds.", "For Cr, Mn, Fe and Ni, r²SCAN's couplings are usually too strong (judging by Alaei et al., arXiv:2504.15764). Classical spins order too low, which partly hides that in the temperature.", "The remaining notes are on the crystal's structure and ground state.", "The magnetic order is undecided, since the states that were compared may fill their orbitals differently.", "In its magnetic order, a distortion strains the crystal by up to 0.9% and shifts atoms by up to 0.01 Å, which is averaged out in the structure that is given.", "Without a U, the gap in r²SCAN of a compound with moments on an open d shell can be several times too narrow."]}, "run_times": {"this_property": ["r²SCAN single point (18 atoms, 72 k-points, spin-polarised, light settings): 12 s on 16 vCPUs (AMD EPYC).", "r²SCAN single point with exchange couplings (18 atoms, 135 k-points, spin-polarised): 5.7 min on 16 vCPUs (Intel Xeon).", "UppASD, classical Heisenberg Monte Carlo temperature scan with the model's ground state and spin waves (4 spins and 398 couplings per cell, supercells of some thousands of spins): 4.4 min on 2 vCPUs (AMD EPYC).", "Together these used 1.7 vCPU-hours."]}}